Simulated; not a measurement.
{"formula": "SrPdS2", "space_group": "Cmcm", "property": "refractive index and optical absorption", "method": {"name": "r²SCAN by independent particles, moved to HSE06's gap, without excitons, local fields, phonons or spin–orbit coupling", "program": "dft", "known_error": "In our tests on 54 crystals with direct gaps over 1.2 eV, it missed the refractive index measured below the gap by 3% on average, while Abbe numbers were about a quarter too high, and absorption near the edge was often only half the measured."}, "notes": ["The onsets share the error of HSE06's gap. In our tests on nine compounds of Pd, Pt or Ir without moments, none an oxide, fluoride or chloride, HSE06 missed the measured gap by 0.3 eV on average, either way."], "caution": "Some of these results are doubtful; see the notes after them.", "values": {"refractive_index_at_long_wavelengths": 2.64, "electronic_permittivity": 6.98, "refractive_index_at_589_nm": 3.05, "refractive_index_at_589_nm_by_polarisation": {"along a": 3.36, "along b": 2.41, "along c": 3.29}, "birefringence_at_long_wavelengths": 0.424, "birefringence_at_589_nm": 0.947, "abbe_number": null, "onset_of_direct_absorption_at_1_per_μm_eV": 1.73, "onset_above_band_gap_eV": 0.28, "onset_of_direct_absorption_at_10_per_μm_eV": 2.64, "direct_absorption_at_589_nm_per_μm": 3.5, "efficiency_of_an_ideal_solar_cell_0.5_μm_thick_by_direct_absorption_percent": 23.4}, "structure": {"cell": {"a": 6.716, "b": 9.944, "c": 5.629}, "sites": [["Sr", "4c", 0, 0.3515, 0.25], ["Pd", "4a", 0, 0, 0], ["S", "8g", 0.2417, 0.1008, 0.25]], "relaxed_in": "r²SCAN", "starting_structure": "a calculated one from the Open Quantum Materials Database"}, "ground_state": {"method": "r²SCAN", "program": "dft", "energy_above_hull_meV_per_atom": 91, "magnetic_order": "none"}, "notes_on_the_results": {"notes": ["Every transition is moved up by 0.93 eV, which makes the least direct gap 1.57 eV, as in HSE06. The band gap in HSE06 is 1.45 eV, and without phonons nothing is absorbed between the two.", "The transition across r²SCAN's least direct gap, at Γ, is forbidden or nearly so: its Kane energy 2|p|²/m is under 0.01 eV. The first transition at that point whose mean Kane energy is 1 eV or more lies 1.61 eV higher.", "Some polarisation reaches 1 per μm at 1.64 eV, and at 1.90 eV all of them do, a spread of 0.26 eV. By axis, it is first reached at 1.80 eV along a, 1.64 eV along b and 1.90 eV along c.", "Up to 9 eV, the mean ε₂, smoothed by 0.1 eV, has peaks of 9.3 at 3.1 eV, 6.7 at 3.9 eV and 6.3 at 7.2 eV.", "Light of 589 nm lies above the direct gap, so the index there is the real part of a complex one, which we haven't tested and which can change fast with the wavelength. The mean index rises by 0.3249 from 656 to 486 nm, for an Abbe number of 6.3, which doesn't count, since the crystal absorbs at or near those wavelengths.", "Sunlight (AM1.5G) offers 30.9 mA/cm² above the band gap of 1.45 eV, of which a film 500 nm thick on a mirror, with no reflection at its front, absorbs 22.3 by direct transitions. With only the radiative loss of a perfect absorber with that gap, a film's efficiency would be 23.4%. That is as uncertain as the absorption near the edge.", "The shift exceeds the gap that it corrects, so the strength of the absorption near the edge is uncertain.", "The remaining notes are on the crystal's structure and ground state.", "At its size, the gap in r²SCAN is typically 20 to 40% too narrow, by our tests, and can be under half the real one."]}, "run_times": {"this_property": ["HSE06 single point with band energies (8 atoms, 105 k-points, bands at 5 k-points): 20 s on 16 vCPUs (AMD EPYC).", "r²SCAN single point with independent-particle optics (8 atoms, 180 k-points, 45-point k-mesh for the optics, 96 bands, k·p interpolation between the k-points): 47 s on 4 vCPUs (AMD EPYC).", "r²SCAN single point with independent-particle optics (8 atoms, 180 k-points, 1 k-point for the optics, 33 empty bands): 14 s on 4 vCPUs (AMD EPYC).", "Together these used 9.4 vCPU-minutes."]}}